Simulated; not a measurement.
{"formula": "MoC3OS2Cl7", "space_group": "Pc", "property": "refractive index and optical absorption", "method": {"name": "r²SCAN+U+rVV10 by independent particles, moved to HSE06's gap, without excitons, local fields, phonons or spin–orbit coupling", "program": "dft", "known_error": "We have no test on magnets, and in our tests on 54 other crystals with direct gaps over 1.2 eV, it missed the refractive index measured below the gap by 3% on average."}, "notes": ["In a magnet one shift for all transitions is crude, and those within an ion's own shell, which colour many such crystals, are missing.", "The onsets share the error of HSE06's gap. In our one test on a magnet of a 4d or 5d metal HSE06's gap was about 2 eV wider than the measured one, and in 44 magnetic insulators of 3d metals it missed by 0.7 eV on average.", "The remaining notes are on the crystal's structure and ground state.", "r²SCAN+U+rVV10 can choose the wrong magnetic order, or give one to a crystal that really has none.", "A U can give moments to a compound with one d electron that really has none, as it does the metal SrVO₃, and VO₂, whose ions really pair."], "caution": "The crystal's structure or ground state is in some doubt; see the notes after the results.", "values": {"refractive_index_at_long_wavelengths": 2.02, "electronic_permittivity": 4.09, "refractive_index_at_589_nm": 2.14, "refractive_index_at_589_nm_by_polarisation": {"at 39° from c": 1.85, "along b": 2.22, "at 21° from a": 2.33}, "birefringence_at_long_wavelengths": 0.364, "birefringence_at_589_nm": 0.486, "abbe_number": null, "onset_of_direct_absorption_at_1_per_μm_eV": 2.54, "onset_above_band_gap_eV": 0.12, "onset_of_direct_absorption_at_10_per_μm_eV": 3.22, "direct_absorption_at_589_nm_per_μm": 0, "efficiency_of_an_ideal_solar_cell_0.5_μm_thick_by_direct_absorption_percent": 8.7}, "structure": {"cell": {"a": 8.227, "b": 9.825, "c": 8.111, "beta": 108.6}, "sites": [["Mo", "2a", 0, 0.2311, 0], ["C", "2a", 0.3794, 0.3147, 0.6447], ["C", "2a", 0.5205, 0.3414, 0.5901], ["C", "2a", 0.5885, 0.2274, 0.5338], ["O", "2a", 0.976, 0.3606, 0.8649], ["S", "2a", 0.3149, 0.1504, 0.642], ["S", "2a", 0.498, 0.074, 0.5475], ["Cl", "2a", 0.0367, 0.3264, 0.2758], ["Cl", "2a", 0.2655, 0.4343, 0.7068], ["Cl", "2a", 0.3021, 0.1911, 0.1035], ["Cl", "2a", 0.6033, 0.4997, 0.5924], ["Cl", "2a", 0.7162, 0.1851, 0.9919], ["Cl", "2a", 0.7496, 0.2327, 0.4495], ["Cl", "2a", 0.9839, 0.0349, 0.8289]], "relaxed_in": "r²SCAN+U+rVV10 (U = 2.7 eV on Mo)", "starting_structure": "a measured one from the Crystallography Open Database"}, "ground_state": {"method": "r²SCAN+U+rVV10", "program": "dft", "energy_above_hull_meV_per_atom": 121, "magnetic_order": "ferromagnetic", "kind_of_order_is_decided_in_this_method": false}, "notes_on_the_results": {"notes": ["Every transition is moved up by 0.30 eV, which makes the least direct gap 2.46 eV, as in HSE06. The band gap in HSE06 is 2.42 eV, and without phonons nothing is absorbed between the two.", "The transition across r²SCAN+U+rVV10's least direct gap, at Γ, is weak: its Kane energy 2|p|²/m is 0.04 eV, as a mean over polarisations. The first transition at that point whose mean Kane energy is 1 eV or more lies 0.99 eV higher.", "Some polarisation reaches 1 per μm at 2.49 eV, and at 3.05 eV all of them do, a spread of 0.56 eV. The first polarisation lies at 12° from a and the last at 44° from c, 77° apart. In between, the strongest absorption falls back to 0.01 per μm, at 2.84 eV.", "Up to 9 eV, the mean ε₂, smoothed by 0.1 eV, has peaks of 2.9 at 3.4 eV, 4.1 at 6.0 eV, 3.7 at 7.0 eV and 3.1 at 8.0 eV.", "The mean index rises by 0.1432 from 656 to 486 nm, for an Abbe number of 8.0, which doesn't count, since the crystal absorbs at or near those wavelengths.", "Sunlight (AM1.5G) offers 7.2 mA/cm² above the band gap of 2.42 eV, of which a film 500 nm thick on a mirror, with no reflection at its front, absorbs 4.5. With only the radiative loss of a perfect absorber with that gap, a film's efficiency would be 8.7%.", "The remaining notes are on the crystal's structure and ground state.", "Its volume ends 5% smaller than in the measured structure from which it began. The calculation leaves out thermal and zero-point expansion.", "The magnetic order is undecided, since the lowest states are too close to rank with confidence.", "The gap in r²SCAN+U+rVV10 may be too narrow, but a U on Mo or W can also open a gap in a crystal that is really a metal."]}, "run_times": {"this_property": ["HSE06 single point with band energies, 2 runs (28 atoms, 20 k-points, bands at 6 k-points, spin-polarised): 52 to 85 s each on 32 vCPUs.", "PBEsol+U single point, 2 runs (28 atoms, 6 k-points, spin-polarised): 21 to 26 s each on 4 vCPUs (Intel Xeon).", "PBEsol+U search for the lowest filling of the orbitals (28 atoms, 6 k-points, spin-polarised, light settings): 80 s on 4 vCPUs (Intel Xeon).", "r²SCAN+U+rVV10 single point with independent-particle optics (28 atoms, 60 k-points, 30-point k-mesh for the optics, 220 bands, k·p interpolation between the k-points, spin-polarised): 2.4 min on 16 vCPUs (Intel Xeon).", "r²SCAN+U+rVV10 single point with independent-particle optics (28 atoms, 60 k-points, 1 k-point for the optics, 57 empty bands, spin-polarised): 73 s on 16 vCPUs (AMD EPYC).", "Together these used 2.3 vCPU-hours."]}}